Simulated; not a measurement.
{"material": "amorphous Ti₀.₇Si₀.₃O₁.₂₂N₀.₅₂ on Ge", "family": "amorphous insulators on silicon, germanium and other cubic channels", "design": {"channel": "Ge", "host": "Ti", "guest": "Si", "share": 0.3, "nitrogen": 0.3}, "what": "one periodic stack of amorphous Ti₀.₇Si₀.₃O₁.₂₂N₀.₅₂ and Ge(001), with two interfaces", "formula": "Ti35Ge88N30O71Si15", "method": "A stack is periodic, with two abrupt interfaces on Ge(001), and has no native oxide, interlayer, hydrogen or fixed charge. The insulator has just enough extra anions to take the electrons of the faces' cut bonds. The insulator was melted and quenched between the faces by the learned potential PET-MAD, with every mass set to 25 u, under restraints that keep the channel whole, its back bonds free of anions, the anions apart and the film unpolarised. Then r²SCAN relaxed it for up to about eight steps at one k-point, with the channel's inner planes held, and lined up the two sides by the potentials at their atoms. The insulator's edges are medians over 6 cells of the glass alone, which PET-MAD quenched and r²SCAN relaxed. They are from PBE0 with 1/ε∞ of exact exchange, in one snapshot of PET-MAD's zero-point and 300 K vibrations. The channel's edges are HSE06's at r²SCAN's lattice, with the valence edge raised as spin–orbit coupling raises r²SCAN's. The code is our DFT code, but for the channel's lattice and spin–orbit shift and the glass's ε∞, which are VASP's.", "check_against_measurements": {"summary": "This method failed its check, against internal photoemission from one group on 12 channels and photoemission from seven groups on silicon. Between channels, a change in the insulator's conduction edge over the channel's valence edge was 0.68 eV off (root mean square), where 0.5 was allowed and predicting no change gives 0.70. A change of insulator was 0.69 eV off for electrons, against 0.64, and 0.87 for holes, against 0.92. Without silica, both were about twice as far off as predicting no change. Against internal photoemission, the conduction edges of insulators other than silica lay 0.5 eV too low on silicon, on average, and 0.5 eV too high on germanium. Barriers for holes were 0.7 eV too high on average, and Al₂O₃'s and HfO₂'s on silicon 0.9 to 2.3 eV too high. Nine of the alloy channels weren't compared, SiGe among them. The channel's gap, which the barrier for electrons subtracts, is unchecked, as are the density, the permittivity and the bonds.", "properties": {}}, "caveats": ["The potential feels no long-range field, and it sets where the ions near the interface end up, and so the interface's dipole. Melting eight pairs again in r²SCAN moved their mean barriers by up to 0.7 eV, and the standard errors leave that out.", "A stack has a gap if r²SCAN gives it over 0.3 eV at its one k-point. The others are averaged in, and the mean is unsound if they are the majority.", "By our own rule, a cell is partly crystallised if its cations' strongest Bragg peak is over half a perfect crystal's. Glassy ones have 0.15 to 0.4 of it, and some lie between.", "The hybrid's gaps of these glasses can miss those of real films by about 2 eV either way. Silica's is 9.9 eV against a measured 8.9 (Afanas'ev and Stesmans, 2000)."], "this_stack": {"electron_barrier_ev": 1.196, "hole_barrier_ev": 2.1, "r2scan_gap_at_one_k_point_ev": 0.708}, "mean_of_all_stacks": {"electron_barrier_ev": 1.209, "hole_barrier_ev": 2.083, "percent_with_a_gap": 90.0}, "partly_crystallised": false, "strongest_bragg_peak_of_the_cations": 0.188, "mean_atom_of_the_channel_faces": {"bonds_to_insulator_anions": 2.0, "bonds_to_insulator_cations": 0.125, "bonds_along_the_face": 0.0, "share_with_under_four_bonds": 0.0}, "largest_force_left_ev_angstrom": 0.089, "quench_ps": 14.1, "structure_from_learned_potential": {"lattice_angstrom": [[11.361, 0.0, 0.0], [0.0, 11.361, 0.0], [0.0, 0.0, 31.846]], "sites_fractional": [["Ge", 0.0409, 0.0166, 0.4524], ["Ge", 0.2298, 0.2188, 0.4369], ["Ge", 0.9779, 0.459, 0.4482], ["Ge", 0.2809, 0.7665, 0.4362], ["Ge", 0.4756, 0.9827, 0.4399], ["Ge", 0.769, 0.2561, 0.4533], ["Ge", 0.5282, 0.544, 0.4544], ["Ge", 0.7484, 0.7253, 0.4457], ["Ge", 0.1172, 0.367, 0.3996], ["Ge", 0.3689, 0.1141, 0.3937], ["Ge", 0.1229, 0.8744, 0.4008], ["Ge", 0.3907, 0.6163, 0.399], ["Ge", 0.6244, 0.3754, 0.4096], ["Ge", 0.8793, 0.1179, 0.4073], ["Ge", 0.6354, 0.873, 0.4036], ["Ge", 0.8753, 0.6043, 0.4007], ["Ge", 0.993, 0.2437, 0.3569], ["Ge", 0.2424, 0.9923, 0.3532], ["Ge", 0.9953, 0.7439, 0.3586], ["Ge", 0.2485, 0.4973, 0.358], ["Ge", 0.5018, 0.2534, 0.3593], ["Ge", 0.7536, 0.0011, 0.3589], ["Ge", 0.5065, 0.7533, 0.3567], ["Ge", 0.7417, 0.4919, 0.3574], ["Ge", 0.125, 0.125, 0.3121], ["Ge", 0.375, 0.375, 0.3121], ["Ge", 0.125, 0.625, 0.3121], ["Ge", 0.375, 0.875, 0.3121], ["Ge", 0.625, 0.125, 0.3121], ["Ge", 0.875, 0.375, 0.3121], ["Ge", 0.625, 0.625, 0.3121], ["Ge", 0.875, 0.875, 0.3121], ["Ge", 0.0, 0.0, 0.2676], ["Ge", 0.25, 0.25, 0.2676], ["Ge", 0.0, 0.5, 0.2676], ["Ge", 0.25, 0.75, 0.2676], ["Ge", 0.5, 0.0, 0.2676], ["Ge", 0.75, 0.25, 0.2676], ["Ge", 0.5, 0.5, 0.2676], ["Ge", 0.75, 0.75, 0.2676], ["Ge", 0.125, 0.375, 0.223], ["Ge", 0.375, 0.125, 0.223], ["Ge", 0.125, 0.875, 0.223], ["Ge", 0.375, 0.625, 0.223], ["Ge", 0.625, 0.375, 0.223], ["Ge", 0.875, 0.125, 0.223], ["Ge", 0.625, 0.875, 0.223], ["Ge", 0.875, 0.625, 0.223], ["Ge", 0.0, 0.25, 0.1784], ["Ge", 0.25, 0.0, 0.1784], ["Ge", 0.0, 0.75, 0.1784], ["Ge", 0.25, 0.5, 0.1784], ["Ge", 0.5, 0.25, 0.1784], ["Ge", 0.75, 0.0, 0.1784], ["Ge", 0.5, 0.75, 0.1784], ["Ge", 0.75, 0.5, 0.1784], ["Ge", 0.125, 0.125, 0.1338], ["Ge", 0.375, 0.375, 0.1338], ["Ge", 0.125, 0.625, 0.1338], ["Ge", 0.375, 0.875, 0.1338], ["Ge", 0.625, 0.125, 0.1338], ["Ge", 0.875, 0.375, 0.1338], ["Ge", 0.625, 0.625, 0.1338], ["Ge", 0.875, 0.875, 0.1338], ["Ge", 0.9972, 0.0039, 0.0853], ["Ge", 0.2509, 0.2491, 0.086], ["Ge", 0.9949, 0.4995, 0.0861], ["Ge", 0.2436, 0.7566, 0.091], ["Ge", 0.4992, 0.0036, 0.0883], ["Ge", 0.7497, 0.2541, 0.0857], ["Ge", 0.4988, 0.4979, 0.0897], ["Ge", 0.7542, 0.7497, 0.0884], ["Ge", 0.12, 0.3696, 0.0413], ["Ge", 0.3808, 0.127, 0.0395], ["Ge", 0.1254, 0.8747, 0.042], ["Ge", 0.3673, 0.6263, 0.0516], ["Ge", 0.6242, 0.3873, 0.0407], ["Ge", 0.8738, 0.1298, 0.0375], ["Ge", 0.627, 0.8766, 0.0461], ["Ge", 0.8643, 0.6242, 0.0387], ["Ge", 0.9946, 0.2582, 0.9893], ["Ge", 0.2824, 0.9678, 0.9985], ["Ge", 0.0216, 0.7308, 0.9956], ["Ge", 0.2275, 0.5278, 0.0053], ["Ge", 0.5301, 0.2376, 0.9948], ["Ge", 0.726, 0.0111, 0.9948], ["Ge", 0.4913, 0.7479, 0.0084], ["Ge", 0.6845, 0.553, 0.9864], ["O", 0.6335, 0.9198, 0.5131], ["Si", 0.1757, 0.3319, 0.8681], ["N", 0.6936, 0.1057, 0.7894], ["O", 0.4404, 0.8332, 0.9095], ["O", 0.4654, 0.1925, 0.827], ["N", 0.4853, 0.3666, 0.5486], ["N", 0.0002, 0.0818, 0.803], ["Ti", 0.6397, 0.2452, 0.8228], ["O", 0.4679, 0.7423, 0.544], ["N", 0.2054, 0.8869, 0.633], ["Ti", 0.2156, 0.7189, 0.6283], ["Ti", 0.9846, 0.154, 0.6081], ["Ti", 0.8625, 0.4623, 0.9219], ["O", 0.3024, 0.2387, 0.5504], ["Ti", 0.0361, 0.8291, 0.8942], ["O", 0.9552, 0.2491, 0.7486], ["Ti", 0.3281, 0.8101, 0.5298], ["Ti", 0.6121, 0.0863, 0.5209], ["Ti", 0.5783, 0.0619, 0.6252], ["O", 0.6511, 0.6527, 0.6707], ["N", 0.8816, 0.3549, 0.4747], ["O", 0.308, 0.4984, 0.9582], ["N", 0.0811, 0.3182, 0.8256], ["Ti", 0.6357, 0.7693, 0.8324], ["Ti", 0.6245, 0.7668, 0.5281], ["O", 0.5373, 0.5051, 0.8961], ["O", 0.4029, 0.5193, 0.7983], ["O", 0.8919, 0.4713, 0.7699], ["O", 0.0679, 0.0054, 0.8922], ["O", 0.8153, 0.2733, 0.8169], ["O", 0.3918, 0.8573, 0.9877], ["O", 0.4388, 0.5233, 0.4992], ["O", 0.0738, 0.1357, 0.9659], ["Ti", 0.1263, 0.7083, 0.7941], ["O", 0.8984, 0.9023, 0.5676], ["O", 0.3409, 0.6265, 0.8884], ["Si", 0.8778, 0.6409, 0.8428], ["O", 0.1133, 0.6571, 0.7376], ["O", 0.4976, 0.7001, 0.8392], ["O", 0.4827, 0.5105, 0.6969], ["Ti", 0.337, 0.9946, 0.64], ["Ti", 0.3372, 0.3742, 0.5175], ["O", 0.0791, 0.6595, 0.6456], ["O", 0.9517, 0.674, 0.8], ["N", 0.254, 0.0015, 0.9423], ["N", 0.0277, 0.5608, 0.489], ["Ti", 0.8207, 0.3286, 0.5373], ["O", 0.8158, 0.8168, 0.6456], ["O", 0.014, 0.4384, 0.6896], ["O", 0.3275, 0.6174, 0.6488], ["Ti", 0.0263, 0.6003, 0.6962], ["O", 0.638, 0.2974, 0.8789], ["O", 0.4804, 0.0416, 0.9152], ["Ti", 0.7989, 0.7674, 0.926], ["Ti", 0.4534, 0.2666, 0.5962], ["N", 0.1529, 0.1177, 0.4746], ["Ti", 0.3392, 0.6389, 0.8265], ["Ti", 0.505, 0.6618, 0.9054], ["O", 0.3177, 0.3229, 0.4641], ["Ti", 0.593, 0.9256, 0.9041], ["O", 0.3691, 0.1502, 0.626], ["N", 0.8914, 0.7544, 0.8775], ["N", 0.1242, 0.6218, 0.9748], ["O", 0.9377, 0.0288, 0.6412], ["Si", 0.6223, 0.5325, 0.6972], ["Si", 0.9284, 0.8329, 0.5242], ["O", 0.6692, 0.85, 0.7804], ["O", 0.9945, 0.712, 0.5443], ["O", 0.1399, 0.7252, 0.9023], ["O", 0.8182, 0.5962, 0.6204], ["O", 0.1749, 0.5919, 0.8255], ["O", 0.1396, 0.4432, 0.8977], ["O", 0.7479, 0.6464, 0.8185], ["N", 0.2784, 0.9601, 0.5464], ["O", 0.6358, 0.1304, 0.9778], ["Ti", 0.9271, 0.3873, 0.8183], ["N", 0.8308, 0.7458, 0.4971], ["Ti", 0.3785, 0.0621, 0.8167], ["O", 0.1557, 0.2327, 0.718], ["O", 0.5904, 0.2436, 0.6332], ["O", 0.4263, 0.4325, 0.6192], ["O", 0.572, 0.3555, 0.793], ["O", 0.072, 0.244, 0.6412], ["Si", 0.789, 0.6815, 0.6605], ["O", 0.7066, 0.7853, 0.5764], ["O", 0.2867, 0.401, 0.6852], ["O", 0.2833, 0.7555, 0.793], ["Si", 0.2873, 0.2928, 0.719], ["N", 0.2133, 0.7423, 0.5678], ["O", 0.3779, 0.8721, 0.4648], ["O", 0.498, 0.3128, 0.9469], ["N", 0.7214, 0.0112, 0.6111], ["O", 0.2421, 0.714, 0.4882], ["O", 0.3066, 0.9752, 0.862], ["O", 0.7001, 0.4307, 0.9434], ["O", 0.8146, 0.6144, 0.9476], ["Si", 0.6184, 0.9789, 0.7952], ["O", 0.6864, 0.4214, 0.6746], ["N", 0.8274, 0.515, 0.5386], ["Ti", 0.1585, 0.6138, 0.5266], ["Ti", 0.106, 0.2067, 0.7805], ["Ti", 0.9984, 0.2861, 0.6908], ["Si", 0.5857, 0.3811, 0.9149], ["Ti", 0.1421, 0.9157, 0.5804], ["O", 0.4047, 0.2132, 0.7135], ["O", 0.0117, 0.9191, 0.4972], ["Ti", 0.8584, 0.1311, 0.7756], ["N", 0.5638, 0.6539, 0.9672], ["O", 0.2907, 0.3306, 0.768], ["N", 0.9377, 0.3516, 0.9488], ["N", 0.8949, 0.5003, 0.8624], ["O", 0.3108, 0.3544, 0.8535], ["Ti", 0.21, 0.5728, 0.9204], ["O", 0.6152, 0.061, 0.6851], ["Ti", 0.1208, 0.0068, 0.8321], ["O", 0.961, 0.8191, 0.9515], ["N", 0.8334, 0.2331, 0.6603], ["N", 0.7437, 0.374, 0.5924], ["O", 0.3682, 0.9847, 0.6947], ["Si", 0.7506, 0.5209, 0.584], ["Ti", 0.467, 0.5197, 0.5631], ["Ti", 0.4055, 0.3625, 0.8072], ["N", 0.2558, 0.4983, 0.5435], ["O", 0.533, 0.1319, 0.5682], ["N", 0.655, 0.7552, 0.8943], ["N", 0.6207, 0.6643, 0.4737], ["O", 0.1767, 0.2046, 0.8942], ["N", 0.8705, 0.6531, 0.7046], ["N", 0.2285, 0.0965, 0.7965], ["Si", 0.9094, 0.6162, 0.5161], ["O", 0.5047, 0.0908, 0.4787], ["O", 0.8489, 0.0483, 0.725], ["Si", 0.1431, 0.0941, 0.9245], ["N", 0.7202, 0.2056, 0.506], ["Si", 0.7176, 0.3178, 0.6408], ["O", 0.6157, 0.572, 0.5736], ["Si", 0.3648, 0.9586, 0.9089], ["Ti", 0.8045, 0.0701, 0.6714], ["Ti", 0.4796, 0.0712, 0.7201], ["O", 0.6717, 0.5544, 0.7438], ["Si", 0.3787, 0.4911, 0.6635], ["O", 0.9261, 0.2397, 0.5626], ["Si", 0.7864, 0.8813, 0.601], ["Ti", 0.817, 0.6048, 0.7602], ["N", 0.4796, 0.0022, 0.7733], ["N", 0.6048, 0.943, 0.8479], ["Ti", 0.2131, 0.111, 0.5339], ["N", 0.0989, 0.0753, 0.5726], ["O", 0.0865, 0.8496, 0.8307], ["O", 0.7322, 0.9289, 0.9438], ["O", 0.4733, 0.9373, 0.6201]]}, "structure_after_r2scan": {"lattice_angstrom": [[11.361, 0.0, 0.0], [0.0, 11.361, 0.0], [0.0, 0.0, 31.846]], "sites_fractional": [["Ge", 0.0455, 0.0198, 0.4525], ["Ge", 0.2327, 0.2214, 0.4368], ["Ge", 0.9809, 0.4613, 0.4489], ["Ge", 0.2835, 0.768, 0.4356], ["Ge", 0.4783, 0.9848, 0.44], ["Ge", 0.775, 0.2603, 0.4539], ["Ge", 0.533, 0.548, 0.455], ["Ge", 0.7508, 0.7282, 0.4456], ["Ge", 0.1195, 0.3688, 0.4002], ["Ge", 0.3719, 0.1165, 0.394], ["Ge", 0.1253, 0.8762, 0.4014], ["Ge", 0.3931, 0.6181, 0.3998], ["Ge", 0.6286, 0.3775, 0.4113], ["Ge", 0.8819, 0.1204, 0.4081], ["Ge", 0.6396, 0.8768, 0.4041], ["Ge", 0.8765, 0.605, 0.4014], ["Ge", 0.995, 0.2456, 0.3569], ["Ge", 0.2446, 0.9942, 0.3531], ["Ge", 0.9962, 0.7447, 0.3584], ["Ge", 0.2505, 0.4985, 0.3578], ["Ge", 0.5049, 0.2561, 0.359], ["Ge", 0.7563, 0.0039, 0.3582], ["Ge", 0.5086, 0.7551, 0.3568], ["Ge", 0.743, 0.4931, 0.3573], ["Ge", 0.125, 0.125, 0.3121], ["Ge", 0.375, 0.375, 0.3121], ["Ge", 0.125, 0.625, 0.3121], ["Ge", 0.375, 0.875, 0.3121], ["Ge", 0.625, 0.125, 0.3121], ["Ge", 0.875, 0.375, 0.3121], ["Ge", 0.625, 0.625, 0.3121], ["Ge", 0.875, 0.875, 0.3121], ["Ge", 0.0, 0.0, 0.2676], ["Ge", 0.25, 0.25, 0.2676], ["Ge", 0.0, 0.5, 0.2676], ["Ge", 0.25, 0.75, 0.2676], ["Ge", 0.5, 0.0, 0.2676], ["Ge", 0.75, 0.25, 0.2676], ["Ge", 0.5, 0.5, 0.2676], ["Ge", 0.75, 0.75, 0.2676], ["Ge", 0.125, 0.375, 0.223], ["Ge", 0.375, 0.125, 0.223], ["Ge", 0.125, 0.875, 0.223], ["Ge", 0.375, 0.625, 0.223], ["Ge", 0.625, 0.375, 0.223], ["Ge", 0.875, 0.125, 0.223], ["Ge", 0.625, 0.875, 0.223], ["Ge", 0.875, 0.625, 0.223], ["Ge", 0.0, 0.25, 0.1784], ["Ge", 0.25, 0.0, 0.1784], ["Ge", 0.0, 0.75, 0.1784], ["Ge", 0.25, 0.5, 0.1784], ["Ge", 0.5, 0.25, 0.1784], ["Ge", 0.75, 0.0, 0.1784], ["Ge", 0.5, 0.75, 0.1784], ["Ge", 0.75, 0.5, 0.1784], ["Ge", 0.125, 0.125, 0.1338], ["Ge", 0.375, 0.375, 0.1338], ["Ge", 0.125, 0.625, 0.1338], ["Ge", 0.375, 0.875, 0.1338], ["Ge", 0.625, 0.125, 0.1338], ["Ge", 0.875, 0.375, 0.1338], ["Ge", 0.625, 0.625, 0.1338], ["Ge", 0.875, 0.875, 0.1338], ["Ge", 0.998, 0.0041, 0.0864], ["Ge", 0.2505, 0.2493, 0.087], ["Ge", 0.9929, 0.5002, 0.0862], ["Ge", 0.2436, 0.7565, 0.0917], ["Ge", 0.4982, 0.0049, 0.0892], ["Ge", 0.7504, 0.2534, 0.0864], ["Ge", 0.4979, 0.4973, 0.0914], ["Ge", 0.7542, 0.7498, 0.089], ["Ge", 0.1205, 0.3709, 0.0424], ["Ge", 0.3785, 0.1261, 0.0403], ["Ge", 0.1237, 0.8743, 0.043], ["Ge", 0.3677, 0.625, 0.0531], ["Ge", 0.6196, 0.3841, 0.0432], ["Ge", 0.8765, 0.1304, 0.0382], ["Ge", 0.6252, 0.8762, 0.0478], ["Ge", 0.8634, 0.6265, 0.0381], ["Ge", 0.9975, 0.2604, 0.9911], ["Ge", 0.2817, 0.9662, 0.0011], ["Ge", 0.0242, 0.7299, 0.997], ["Ge", 0.2282, 0.5281, 0.0074], ["Ge", 0.5297, 0.2351, 0.9974], ["Ge", 0.7273, 0.0101, 0.9987], ["Ge", 0.4909, 0.7472, 0.0108], ["Ge", 0.6809, 0.5471, 0.9929], ["O", 0.6485, 0.9282, 0.5128], ["Si", 0.1844, 0.3344, 0.8701], ["N", 0.7068, 0.1093, 0.7967], ["O", 0.4464, 0.8322, 0.9133], ["O", 0.4772, 0.1973, 0.8326], ["N", 0.4948, 0.365, 0.55], ["N", 0.0082, 0.086, 0.8045], ["Ti", 0.6529, 0.2517, 0.8275], ["O", 0.4783, 0.7533, 0.5437], ["N", 0.2169, 0.8877, 0.6315], ["Ti", 0.226, 0.7194, 0.6274], ["Ti", 0.9992, 0.157, 0.609], ["Ti", 0.8628, 0.4634, 0.9228], ["O", 0.3118, 0.2393, 0.5508], ["Ti", 0.0439, 0.8323, 0.8963], ["O", 0.9658, 0.2546, 0.7511], ["Ti", 0.3356, 0.8105, 0.5276], ["Ti", 0.6148, 0.0913, 0.5207], ["Ti", 0.5883, 0.0637, 0.6272], ["O", 0.6629, 0.6593, 0.6714], ["N", 0.889, 0.355, 0.4766], ["O", 0.3112, 0.5001, 0.9607], ["N", 0.0917, 0.3221, 0.8271], ["Ti", 0.6438, 0.7717, 0.8356], ["Ti", 0.6333, 0.7748, 0.5273], ["O", 0.5427, 0.5042, 0.8989], ["O", 0.4089, 0.5248, 0.8007], ["O", 0.9023, 0.4781, 0.7711], ["O", 0.0743, 0.0094, 0.8941], ["O", 0.8251, 0.281, 0.8191], ["O", 0.3859, 0.8515, 0.9911], ["O", 0.4475, 0.5234, 0.5012], ["O", 0.0796, 0.1396, 0.9677], ["Ti", 0.1354, 0.7144, 0.7955], ["O", 0.9027, 0.9081, 0.5678], ["O", 0.3472, 0.6273, 0.8908], ["Si", 0.8863, 0.6459, 0.8439], ["O", 0.1233, 0.6606, 0.739], ["O", 0.5043, 0.704, 0.8424], ["O", 0.4926, 0.518, 0.6975], ["Ti", 0.345, 0.9972, 0.6423], ["Ti", 0.3448, 0.3759, 0.5176], ["O", 0.0891, 0.6645, 0.6463], ["O", 0.9599, 0.6804, 0.8014], ["N", 0.2586, 0.0025, 0.9447], ["N", 0.0321, 0.5646, 0.4894], ["Ti", 0.8286, 0.3286, 0.5379], ["O", 0.83, 0.818, 0.6453], ["O", 0.0227, 0.4426, 0.692], ["O", 0.3379, 0.6191, 0.6481], ["Ti", 0.0382, 0.6054, 0.697], ["O", 0.6571, 0.3024, 0.8842], ["O", 0.4897, 0.0379, 0.9223], ["Ti", 0.8094, 0.7651, 0.9279], ["Ti", 0.4615, 0.2669, 0.5971], ["N", 0.1571, 0.121, 0.475], ["Ti", 0.3467, 0.6446, 0.8292], ["Ti", 0.5114, 0.6616, 0.9085], ["O", 0.3207, 0.3236, 0.4651], ["Ti", 0.6008, 0.9234, 0.9081], ["O", 0.3753, 0.1517, 0.6277], ["N", 0.8992, 0.7599, 0.8786], ["N", 0.1261, 0.621, 0.9769], ["O", 0.9511, 0.0377, 0.6443], ["Si", 0.6323, 0.5391, 0.6977], ["Si", 0.9317, 0.8383, 0.5242], ["O", 0.6763, 0.8556, 0.7845], ["O", 0.9984, 0.7179, 0.5444], ["O", 0.1471, 0.7279, 0.9053], ["O", 0.8289, 0.5973, 0.621], ["O", 0.1812, 0.5991, 0.828], ["O", 0.1456, 0.444, 0.9], ["O", 0.7557, 0.6502, 0.8204], ["N", 0.2843, 0.9606, 0.5431], ["O", 0.6419, 0.1333, 0.983], ["Ti", 0.9377, 0.3942, 0.8192], ["N", 0.8343, 0.7507, 0.4973], ["Ti", 0.3892, 0.0698, 0.8203], ["O", 0.1659, 0.2383, 0.7202], ["O", 0.6003, 0.2452, 0.6342], ["O", 0.4347, 0.4311, 0.6207], ["O", 0.5815, 0.3614, 0.7982], ["O", 0.08, 0.2513, 0.6427], ["Si", 0.801, 0.6842, 0.6606], ["O", 0.7106, 0.7906, 0.5772], ["O", 0.2968, 0.4078, 0.688], ["O", 0.2917, 0.7621, 0.7957], ["Si", 0.2975, 0.2982, 0.721], ["N", 0.2217, 0.7427, 0.5671], ["O", 0.3816, 0.8722, 0.4642], ["O", 0.5033, 0.311, 0.9492], ["N", 0.7336, 0.014, 0.6152], ["O", 0.2484, 0.7112, 0.4876], ["O", 0.321, 0.9808, 0.8652], ["O", 0.7027, 0.4358, 0.949], ["O", 0.8344, 0.6148, 0.9466], ["Si", 0.6272, 0.9841, 0.7996], ["O", 0.694, 0.4269, 0.675], ["N", 0.8343, 0.5187, 0.5389], ["Ti", 0.164, 0.6141, 0.5264], ["Ti", 0.1168, 0.2127, 0.7817], ["Ti", 0.0054, 0.2912, 0.6923], ["Si", 0.5927, 0.3829, 0.9188], ["Ti", 0.1537, 0.9155, 0.5788], ["O", 0.4127, 0.2158, 0.7152], ["O", 0.0164, 0.9251, 0.4983], ["Ti", 0.8666, 0.1364, 0.7775], ["N", 0.565, 0.65, 0.9708], ["O", 0.3026, 0.3338, 0.7704], ["N", 0.9389, 0.3565, 0.9515], ["N", 0.9036, 0.5045, 0.8632], ["O", 0.3199, 0.3585, 0.8564], ["Ti", 0.2149, 0.5745, 0.9224], ["O", 0.6193, 0.0653, 0.6874], ["Ti", 0.1268, 0.0117, 0.8339], ["O", 0.9683, 0.8224, 0.9531], ["N", 0.8395, 0.2392, 0.6637], ["N", 0.7552, 0.3767, 0.5935], ["O", 0.3711, 0.9851, 0.6975], ["Si", 0.7601, 0.523, 0.5846], ["Ti", 0.4786, 0.5181, 0.5636], ["Ti", 0.4154, 0.3688, 0.8104], ["N", 0.2596, 0.497, 0.5437], ["O", 0.5432, 0.1297, 0.5702], ["N", 0.6613, 0.7539, 0.898], ["N", 0.6246, 0.6685, 0.4749], ["O", 0.1849, 0.2077, 0.8966], ["N", 0.8817, 0.6572, 0.7053], ["N", 0.2365, 0.1033, 0.8007], ["Si", 0.9142, 0.6213, 0.5161], ["O", 0.502, 0.0902, 0.4805], ["O", 0.8528, 0.0544, 0.7275], ["Si", 0.1496, 0.097, 0.9264], ["N", 0.7239, 0.21, 0.5067], ["Si", 0.7258, 0.322, 0.6418], ["O", 0.6237, 0.5728, 0.5759], ["Si", 0.3728, 0.9593, 0.9126], ["Ti", 0.8152, 0.0762, 0.6728], ["Ti", 0.485, 0.0722, 0.7217], ["O", 0.6819, 0.5597, 0.7444], ["Si", 0.3892, 0.4939, 0.6643], ["O", 0.9308, 0.2363, 0.5641], ["Si", 0.7935, 0.8838, 0.6018], ["Ti", 0.8263, 0.6107, 0.7611], ["N", 0.4906, 0.0115, 0.7766], ["N", 0.6108, 0.9447, 0.852], ["Ti", 0.2216, 0.1137, 0.5332], ["N", 0.1132, 0.0771, 0.574], ["O", 0.0956, 0.8534, 0.8333], ["O", 0.7372, 0.9269, 0.9486], ["O", 0.4822, 0.9408, 0.6231]]}, "definitions": "The barrier for holes is the channel's valence edge less the insulator's, and that for electrons is the insulator's conduction edge less the channel's. By our own rule, the glass's valence edge passes over one filled level for every 20 anions, which in oxides usually puts it 0.2 to 0.7 eV under the highest, and with nitrogen can put it further. Its conduction edge passes over up to as many empty levels that are spread over fewer than ten atoms.", "run_times": ["r²SCAN and HSE06 on the channel's crystal in our DFT code (8 atoms): 44 s on 16 vCPUs (Intel Xeon).", "melt, quench and vibrations of the glass with PET-MAD, 6 runs (110 atoms): 1,357 to 1,511 s each on 4 vCPUs (Intel Xeon).", "r²SCAN relaxation of the glass in our DFT code, 6 runs (110 atoms): 198 to 431 s each on 16 vCPUs (AMD EPYC, Intel Xeon).", "levels of the glass in our DFT code, once with HSE06 and twice with dielectric-dependent PBE0, 6 runs (110 atoms): 346 to 658 s each on 16 vCPUs (AMD EPYC, Intel Xeon).", "melt and quench of the insulator on the channel with PET-MAD, 10 runs (239 atoms): 668 to 1,342 s each on 16 vCPUs (AMD EPYC, Intel Xeon).", "r²SCAN relaxation of the stack in our DFT code, 10 runs (239 atoms): 258 to 755 s each on 16 vCPUs (AMD EPYC, Intel Xeon)."]}